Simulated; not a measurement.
{"formula": "BaCaSe2", "space_group": "P4/nmm", "property": "electric field gradients and quadrupole couplings", "method": {"name": "r²SCAN+rVV10", "program": "dft", "known_error": "In our tests on 74 crystals, 83 quadrupole couplings of various elements lay typically 10% from the measured ones, and within 25% four times in five, though small ones can be far off."}, "notes": ["The gradients are for atoms at rest. Vzz is the tensor's principal value of largest size. A coupling is the size of eQVzz/h, for the isotope's tabulated quadrupole moment Q (Stone, IAEA, INDC(NDS)-0833, 2021). A site's number counts its element's sites in the structure's order.", "The remaining notes are on the crystal's structure and ground state.", "The gap in r²SCAN+rVV10 is typically 20 to 30% too narrow, by our tests."], "structure": {"origin_choice": 2, "cell": {"a": 4.486, "c": 12.464}, "sites": [["Ba", "2c", 0.25, 0.25, 0.1318], ["Ca", "2c", 0.25, 0.25, 0.6178], ["Se", "2c", 0.25, 0.25, 0.3866], ["Se", "2c", 0.25, 0.25, 0.8605]], "relaxed_in": "r²SCAN+rVV10", "starting_structure": "a calculated one from the Open Quantum Materials Database"}, "values": {"sites": {"Ba": {"Vzz_1e21_V_per_m2": 4.8, "asymmetry": 0.0, "Vzz_axis": "along c (towards a neighbouring Se)", "isotope": "137Ba", "quadrupole_coupling_size_MHz": 27.4, "highest_NQR_line_MHz": 13.7}, "Ca": {"Vzz_1e21_V_per_m2": -2.26, "asymmetry": 0.0, "isotope": "43Ca", "quadrupole_coupling_size_MHz": 2.23, "highest_NQR_line_MHz": 0.478}, "Se1": {"Vzz_1e21_V_per_m2": -6.83, "asymmetry": 0.0}, "Se2": {"Vzz_1e21_V_per_m2": 5.76, "asymmetry": 0.0}}}, "ground_state": {"method": "r²SCAN+rVV10", "program": "dft", "energy_above_hull_meV_per_atom": 78, "magnetic_order": "none"}, "run_times": {"this_property": ["r²SCAN+rVV10 single point with electric field gradients (8 atoms, 144 k-points): 19 s on 4 vCPUs (Intel Xeon)."]}}